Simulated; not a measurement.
{"formula": "Cs2SnAs2", "space_group": "Ibam", "property": "dielectric response", "method": {"name": "r²SCAN perturbation theory for the field, and r²SCAN+rVV10 finite displacements for the vibrations, at 0 K", "program": "dft", "known_error": "In our tests against measurements, in r²SCAN, electronic permittivities of main-group and closed-shell compounds were typically 4% too high (65 crystals), and static ones under 20 were 4% off (85, mostly measured at room temperature)."}, "notes": ["In our tests on crystals that have gaps under 1.5 eV and no Pb or Bi, the electronic permittivity was up to 40% off.", "The indices and the reflectance, at normal incidence, hold well below the gap and above the vibrations, and the polarisability is by Clausius and Mossotti's relation. A single permittivity is a mean over directions, and the single index and the reflectance follow from the mean electronic permittivity. The principal indices are listed lowest first, and the birefringence is their spread.", "Tensors have x along a and y in the plane of a and b, and a Born tensor is that of the atom at its site's listed position, with a row for each direction of the field.", "The listed frequencies are harmonic, at Γ and transverse, with each degenerate set given once. Stability away from Γ wasn't calculated.", "The values leave out spin–orbit coupling.", "The remaining notes are on the crystal's structure and ground state.", "The gap in r²SCAN+rVV10 is typically 20 to 30% too narrow, by our tests."], "values": {"static_permittivity": 10.2, "electronic_permittivity": 5.79, "ionic_permittivity": 4.43, "refractive_index": 2.41, "principal_refractive_indices": [2.204, 2.217, 2.754], "birefringence": 0.549, "reflectance_below_the_gap": 0.17, "electronic_polarisability_Å3_per_formula_unit": 28.8, "static_permittivity_tensor": [[8.4, 0, 0], [0, 7.39, 0], [0, 0, 14.9]], "electronic_permittivity_tensor": [[4.92, 0, 0], [0, 4.86, 0], [0, 0, 7.58]], "born_charges_e": [{"site": "Cs", "mean": 1.27, "tensor": [[1.33, 0.33, 0], [0.16, 1.26, 0], [0, 0, 1.22]]}, {"site": "Sn", "mean": 2.02, "tensor": [[0.9, 0, 0], [0, 0.86, 0], [0, 0, 4.3]]}, {"site": "As", "mean": -2.28, "tensor": [[-1.78, -0.51, 0], [-0.52, -1.69, 0], [0, 0, -3.37]]}], "infrared_active_frequencies_cm-1": [44, 50, 50, 74, 77, 86, 97, 184, 216, 223], "permittivity_that_each_adds": [0.13, 1.34, 0.24, 0.91, 0.12, 0.37, 0.01, 1.08, 0.11, 0.11], "other_optical_frequencies_cm-1": [38, 46, 48, 50, 52, 54, 65, 65, 79, 81, 82, 142, 165, 183, 186, 194, 232], "highest_polar_longitudinal_frequency_cm-1": 231}, "structure": {"cell": {"a": 7.707, "b": 14.698, "c": 6.932}, "sites": [["Cs", "8j", 0.1598, 0.3531, 0], ["Sn", "4a", 0, 0, 0.25], ["As", "8j", 0.1758, 0.099, 0]], "relaxed_in": "r²SCAN+rVV10", "starting_structure": "a measured one from the Crystallography Open Database"}, "ground_state": {"method": "r²SCAN+rVV10", "program": "dft", "energy_above_hull_meV_per_atom": 0, "magnetic_order": "none"}, "notes_on_the_results": {"notes": ["Of the 4.43 that the ions add to the mean permittivity, 1.34 comes from the vibration at 50 cm⁻¹ (kinetic energy 50% Cs, 27% As and 23% Sn), 1.08 from that at 184 cm⁻¹ (55% Sn and 45% As) and 0.91 from that at 74 cm⁻¹ (50% Cs and 45% As). The lowest vibration that adds 0.1 or more is at 44 cm⁻¹ (89% Cs), and adds 0.13. The polar vibrations' mean frequency, weighted by what each adds and taken over inverse squares, is 67 cm⁻¹.", "The lowest optical vibration's kinetic energy is 99% Cs, and the highest one's 50% As and 49% Sn.", "The structure's symmetry forbids piezoelectricity."]}, "run_times": {"this_property": ["r²SCAN+rVV10 finite-difference Γ-point phonons with their ground state (10 atoms, 48 k-points): 47 s on 16 vCPUs (AMD EPYC).", "r²SCAN DFPT permittivity and Born charges with their ground state (10 atoms, 48 k-points, 5×5×5 k-mesh for the density and further k-points of its own for the field's response): 33 s on 16 vCPUs (AMD EPYC).", "Together these used 21 vCPU-minutes."]}}